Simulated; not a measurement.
{"formula": "C18H12Lu2O14", "space_group": "P-1", "property": "Bader charges", "method": {"name": "r²SCAN+rVV10, with Bader's analysis of the density", "program": "our DFT code", "known_error": "In our tests on over 100 crystals, our DFT code's and VASP's mean charges of an element differed by 0.01 e in the median, and by about 0.3 e at most, in perchlorates, where our DFT code's match a calculation with all the electrons."}, "notes": ["Sites are numbered by element in the order of the structure's list, and are given only where an element's atoms differ by 0.05 e or more.", "A Bader charge is not an oxidation state: in a salt it's usually smaller, and in an alloy it also counts how the atoms share the space.", "Our own script averages the atoms' charges, and gives any maximum of the density on a bond between two like atoms of a non-metal or metalloid to those atoms.", "The remaining notes are on the crystal's structure and ground state.", "The gap in r²SCAN+rVV10 is typically 20 to 30% too narrow, by our tests."], "structure": {"cell": {"a": 6.957, "b": 7.426, "c": 10.077, "alpha": 74.88, "beta": 71.67, "gamma": 87.99}, "sites": [["Lu", "2i", 0.1886, 0.2836, 0.4863], ["H", "2i", 0.228, 0.4101, 0.1489], ["H", "2i", 0.182, 0.8046, 0.0889], ["H", "2i", 0.3398, 0.3887, 0.8959], ["H", "2i", 0.276, 0.6606, 0.332], ["H", "2i", 0.4314, 0.8085, 0.8497], ["H", "2i", 0.4937, 0.5859, 0.333], ["C", "2i", 0.0639, 0.4905, 0.8565], ["C", "2i", 0.126, 0.4659, 0.7077], ["C", "2i", 0.1281, 0.4477, 0.0839], ["C", "2i", 0.1913, 0.4373, 0.9415], ["C", "2i", 0.212, 0.9886, 0.2794], ["C", "2i", 0.3222, 0.8888, 0.0496], ["C", "2i", 0.3602, 0.997, 0.1339], ["C", "2i", 0.4176, 0.9285, 0.5575], ["C", "2i", 0.4613, 0.8909, 0.9161], ["O", "2i", 0.0317, 0.5374, 0.6193], ["O", "2i", 0.1117, 0.8344, 0.3485], ["O", "2i", 0.198, 0.1291, 0.3273], ["O", "2i", 0.2471, 0.9887, 0.6062], ["O", "2i", 0.2672, 0.357, 0.6723], ["O", "2i", 0.3583, 0.5502, 0.3346], ["O", "2i", 0.4707, 0.7638, 0.5921]], "relaxed_in": "r²SCAN+rVV10", "starting_structure": "a measured one from the Crystallography Open Database"}, "values": {"mean_charges_e": {"Lu": 2.32, "H": 0.27, "C": 0.56, "O": -1.28}, "charges_of_unlike_sites_e": {"H1": 0.1, "H2": 0.08, "H3": 0.09, "H4": 0.64, "H5": 0.1, "H6": 0.65, "C1": -0.02, "C2": 1.68, "C3": -0.02, "C4": -0.02, "C5": 1.73, "C6": -0.02, "C7": -0.03, "C8": 1.74, "C9": -0.02}, "mean_basin_volumes_Å3": {"Lu": 11.4, "H": 4.5, "C": 9.1, "O": 15.4}}, "ground_state": {"method": "r²SCAN+rVV10", "program": "our DFT code", "energy_above_hull_meV_per_atom": 130, "magnetic_order": "none"}, "notes_on_the_results": {"notes": ["The basins leave out 4% of the cell, where the density is under 0.001 electrons per bohr³."]}, "run_times": {"this_property": ["Our DFT code, r²SCAN+rVV10 single point with Bader charges (46 atoms, 100 k-points): 42 s on 16 vCPUs (AMD EPYC)."]}}